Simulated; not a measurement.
{"formula": "CsKPuF6", "space_group": "P-31c", "property": "magnetic ground state among collinear orders", "method": {"name": "r²SCAN", "program": "dft", "known_error": "On compounds of Ce, Yb and the actinides in our tests, it told rightly whether a magnet has a net moment or is an antiferromagnet in 29 of 41, and gave moments to 30 of 43 that have no magnetic order."}, "notes": ["The moments are spins alone, and a site's is that within a sphere whose radius is about 0.4 of its atom's shortest bond.", "The values with spin–orbit coupling rest on a further run, with no atom moved and the spins started along c. All the others leave it out. A small change in an actinide's spin doesn't show that the coupling matters little.", "A partly filled 5f shell has several states in r²SCAN, and a calculation can end in one that is up to 0.1 eV per atom above the lowest, with another gap and another ranking of the magnetic orders.", "The moments on plutonium are the spins alone, without the orbital moment, which opposes the spin and is usually as large or larger. The real moments on plutonium, and their order, may be quite different, or they may vanish.", "r²SCAN puts the filled 5f levels of plutonium too high and the empty ones too low, so the real gap may be much wider than r²SCAN's, as it was by 1.5 to 2 eV in our tests of three dioxides.", "With spin–orbit coupling a gap in r²SCAN is usually too narrow, so it needn't be nearer the real one than the gap without."], "caution": "Some of these results are doubtful; see the notes after them.", "structure": {"cell": {"a": 6.671, "c": 11.413}, "sites": [["Cs", "2b", 0, 0, 0], ["K", "2c", "1/3", "2/3", 0.25], ["Pu", "2d", "2/3", "1/3", 0.25], ["F", "12i", 0.0535, 0.4003, 0.6483]], "relaxed_in": "r²SCAN", "starting_structure": "a calculated one from the Alexandria database"}, "values": {"magnetic_order": "ferromagnetic", "kind_of_order_is_decided_in_this_method": false, "net_moment_μB_per_formula_unit": 4.0, "magnetisation_T": 0.21, "site_moments_μB": {"Pu": 3.51}, "with_spin_orbit": {"sizes_of_spin_moments_μB": {"Pu": 3.36}, "net_spin_moment_μB_per_formula_unit": 3.86}, "without_it_on_the_same_k_points": {"sizes_of_spin_moments_μB": {"Pu": 3.51}, "net_spin_moment_μB_per_formula_unit": 4.0}, "list_of_orders_from_another_structure_or_filling": [{"order": "spins opposed in 2/3 of the Pu–Pu pairs at 6.66 Å and 1/3 at 6.88 Å", "energy_meV_per_magnetic_atom": -114}, {"order": "spins opposed in 2/3 of the Pu–Pu pairs at 6.66 Å and 2/3 at 6.88 Å", "energy_meV_per_magnetic_atom": -114}, {"order": "spins opposed in 2/3 of the Pu–Pu pairs at 6.66 Å and half at 6.88 Å", "energy_meV_per_magnetic_atom": -113}, {"order": "parallel spins", "energy_meV_per_magnetic_atom": 0}]}, "ground_state": {"method": "r²SCAN", "program": "dft", "energy_above_hull_meV_per_atom": 66}, "notes_on_the_results": {"notes": ["By their coarse meshes of k-points, the list's energies can be several meV off.", "The magnetic order is undecided, since the lowest states are too close to rank with confidence. One of them has opposed spins and no net moment, and the values are for another.", "This is the lowest state found from six collinear starts. The list's distances and energies, per Pu, are from rougher runs with fewer k-points, on the structure to which parallel spins first relaxed. With the two compared states relaxed and with the full k-points, the best other state (spins opposed in none of the pairs at 6.66 Å and all at 6.88 Å) lies within 0.1 meV per Pu of it. The list leaves out further states, from 0.0 up.", "Parallel spins gain 132 meV per Pu by a distortion that changes the crystal's symmetry, to which an opposed order led, and the comparison allows for that. Much of that gain may come from another filling of the f orbitals, and not from the atoms' moves.", "A distortion to a lower symmetry strains the crystal by up to 1.5% and shifts atoms by up to 0.05 Å, which is averaged out in the structure that is given.", "The list is from before parallel spins gained 132 meV per Pu, so its differences hold much of that gain, and aren't couplings of the spins."]}}